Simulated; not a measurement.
{"formula": "K2CaSi2O5(CO3)", "space_group": "P6_322", "property": "refractive index and optical absorption", "method": {"name": "r²SCAN by independent particles, moved to HSE06's gap, without excitons, local fields, phonons or spin–orbit coupling", "program": "dft", "known_error": "In our tests on 54 crystals with direct gaps over 1.2 eV, it missed the refractive index measured below the gap by 3% on average, while Abbe numbers were about a quarter too high, and absorption near the edge was often only half the measured."}, "notes": ["The remaining notes are on the crystal's structure and ground state.", "The gap in r²SCAN is typically 20 to 30% too narrow, by our tests."], "values": {"refractive_index_at_long_wavelengths": 1.56, "electronic_permittivity": 2.43, "refractive_index_at_589_nm": 1.57, "refractive_index_at_589_nm_by_polarisation": {"across c": 1.58, "along c": 1.54}, "birefringence_at_long_wavelengths": 0.042, "birefringence_at_589_nm": 0.044, "abbe_number": 73, "onset_of_direct_absorption_at_1_per_μm_eV": 6.98, "onset_above_band_gap_eV": 1.23, "onset_of_direct_absorption_at_10_per_μm_eV": 8.64, "direct_absorption_at_589_nm_per_μm": 0, "efficiency_of_an_ideal_solar_cell_0.5_μm_thick_by_direct_absorption_percent": 0.0}, "structure": {"cell": {"a": 5.035, "c": 17.917}, "sites": [["K", "4e", 0, 0, 0.1296], ["Ca", "2c", "1/3", "2/3", 0.25], ["Si", "4f", "1/3", "2/3", 0.0337], ["C", "2d", "1/3", "2/3", 0.75], ["O", "4f", "1/3", "2/3", 0.1216], ["O", "6g", 0.4037, 0, 0], ["O", "6h", 0.8138, 0.6276, 0.25]], "relaxed_in": "r²SCAN", "starting_structure": "a calculated one from the Open Quantum Materials Database"}, "ground_state": {"method": "r²SCAN", "program": "dft", "energy_above_hull_meV_per_atom": 0, "magnetic_order": "none"}, "notes_on_the_results": {"notes": ["Every transition is moved up by 1.20 eV, which makes the least direct gap 5.75 eV, as in HSE06. That is also its band gap.", "The transition across r²SCAN's least direct gap, at Γ, is forbidden or nearly so: its Kane energy 2|p|²/m is under 0.01 eV. The first transition at that point whose mean Kane energy is 1 eV or more lies 2.63 eV higher.", "Direct absorption that is under 1 per μm, but can still matter in a thick piece, begins at the least direct gap of 5.75 eV.", "Some polarisation reaches 1 per μm at 6.84 eV, and at 7.74 eV all of them do, a spread of 0.90 eV. By axis, it is first reached at 6.84 eV across c and 7.74 eV along c.", "Up to 13 eV, the mean ε₂, smoothed by 0.1 eV, has peaks of 3.5 at 9.1 eV, 2.4 at 10.3 eV, 2.0 at 11.2 eV and 2.3 at 12.5 eV.", "The onsets share the error of HSE06's gap. In our tests on crystals other than halides to which it gave 4 to 6 eV, HSE06 missed 14 measured band gaps by 0.4 eV on average, nearly always too narrow, and 28 edges of absorption by as much, either way."]}, "run_times": {"this_property": ["HSE06 single point (28 atoms, 32 k-points): 18 s on 16 vCPUs (AMD EPYC).", "r²SCAN single point with independent-particle optics (28 atoms, 72 k-points, 182 bands, k·p interpolation between the k-points): 92 s on 4 vCPUs (AMD EPYC).", "r²SCAN single point with independent-particle optics (28 atoms, 72 k-points, 1 k-point for the optics, 63 empty bands): 42 s on 4 vCPUs (AMD EPYC).", "Together these used 14 vCPU-minutes."]}}